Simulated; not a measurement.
{"formula": "Hf3O3N2", "space_group": "Cmcm", "property": "point defect", "of": {"defect": "C on O's site", "site": ["O", "4c", 0, 0.7519, 0.25]}, "method": {"name": "r²SCAN supercell at one k-point, searched from several starting structures in PBEsol, relaxed in VASP, given its energies by single points in our DFT code, corrected for its size, and set against HSE06's band edges", "program": "VASP 6.6.1 for the supercells' structures, with our DFT code for their energies, our DFT code for the band edges and the permittivity, and pydefect 0.10.1 for the correction", "known_error": "Twenty-four acceptors' levels were 0.26 eV from measured ones on average, and mostly too deep; formation energies were 0.5 eV off for Schottky and Frenkel pairs, nearly all in halides, and a like calculation of neutral oxygen vacancies was 0.8 eV off. All those tests but the oxygen vacancies' had VASP's energies for the supercells, and not our DFT code's. The cells weren't relaxed again in our DFT code, which would usually change the energies only slightly. A capture's relaxation and emission peak are more sensitive to that."}, "notes": ["No charge more positive than +4 was calculated, though it may reach one, so a level may be missing, and the formation energy too high. Only the nearest neighbours are listed, so longer bonds may be left out. HSE06 often makes so wide a gap too narrow, by a few tenths of an eV or, in the widest, by over 2 eV, so levels may lie further from one edge or both than is given, and one just inside the true gap may be missed. The edges' error also passes into the formation energies of charged states, and of those with a shallow or localised carrier.", "The remaining notes are on the crystal's structure and ground state.", "The gap in r²SCAN is typically 20 to 30% too narrow, by our tests."], "caution": "The crystal's structure or ground state is in some doubt; see the notes after the results.", "structure": {"cell": {"a": 4.031, "b": 10.51, "c": 10.535}, "sites": [["Hf", "4c", 0, 0.1918, 0.25], ["Hf", "8f", 0, 0.1438, 0.5571], ["O", "4c", 0, 0.7519, 0.25], ["O", "8f", 0, 0.0436, 0.116], ["N", "8f", 0, 0.3008, 0.0789]], "relaxed_in": "r²SCAN", "starting_structure": "a calculated one from the Materials Project"}, "values": {"host_band_gap_eV": 4.58, "stable_charges": [4, 2, -2], "further_charges_may_be_stable": true, "transition_levels": [{"charges": "+4/+2", "above_valence_band_eV": 1.54, "below_conduction_band_eV": 3.03}, {"charges": "+2/-2", "above_valence_band_eV": 1.71, "below_conduction_band_eV": 2.86}], "formation_energy_with_fermi_level_at_valence_band_top_eV": {"+4": -2.66, "+3": -0.73, "+2": 0.43, "+1": 2.2, "0": 4.43, "-1": 5.72, "-2": 7.28}, "formation_energy_with_fermi_level_in_mid_gap_eV": 2.7, "growth_for_these_energies": {"favours_the_defect": "most", "chemical_potentials_from_elements_at_0_K_eV": {"C": 0.0, "O": -4.52}, "in_equilibrium_with": ["the phases into which the crystal would decompose, in its place", "elemental C", "solid HfO₂ from the Materials Project", "solid Hf₂ON₂ from the Materials Project", "solid Hf₂CN from our own calculations"]}}, "ground_state": {"method": "r²SCAN", "program": "our DFT code", "energy_above_hull_meV_per_atom": 25, "magnetic_order": "none"}, "notes_on_the_results": {"notes": ["Charges from +4 to −2 were calculated, in a supercell of 80 atoms whose images lie 10.5 Å apart. There, at one mean-value k-point, away from Γ, VASP relaxed 26 defect structures with PBEsol, and then, with r²SCAN, the best at each charge that the defect held. A relaxation stops, often at its first step in the second functional, once it is predicted to gain under 4 meV more in the first or 8 meV in the second, and that gain is counted. One that runs out of steps may have up to 50 meV left. The size correction (after Kumagai and Oba) uses a static permittivity of 12 to 22 by axis. Of two sites it is on the one that is lowest at a charge of −2, by 1.50 eV in PBEsol. Its other charges were started only there, and on another site its levels may differ.", "Aligned by the mean electrostatic potential, HSE06's valence-band top lies 0.48 eV below r²SCAN's, and its conduction-band bottom 0.32 eV above r²SCAN's, whose gap is 3.77 eV with the supercell's settings. These values leave out spin–orbit coupling, which hardly changes the ground state's gap. Unless it is said below, a deep level stays put while those edges move, so its depth changes by that edge's shift.", "The formation energies and levels are from single points in our DFT code with r²SCAN, at the same k-point, on the structures that VASP relaxed: the perfect cell's and the defect's at charges of +4, +3, +2, +1, 0, −1 and −2, and also as the trapped hole distorts it. The elements' energies are our DFT code's too, as the chemical potentials are. The structures, the spins, the orbitals that decide which states count and the relaxation that follows a capture are VASP's. So are r²SCAN's own gap and band edges above.", "The level (+4/+2) takes more than one electron at once (negative U), and there the charge +3 lies 0.39 eV higher. The level (+2/−2) takes more than one electron at once (negative U), and there the charge +1 lies 0.06 eV higher, 0 lies 0.58 eV higher and −1 lies 0.15 eV higher.", "At a charge of −2, it has 4 Hf at 2.08 to 2.18 Å, where O had 4 Hf at 2.11 to 2.31 Å. At a charge of +2, it has 1 N at 1.33 Å and 2 Hf at 2.18 to 2.29 Å, where O had 4 Hf at 2.11 to 2.31 Å (of which 2 Hf are now 2.50 to 2.67 Å away), and lies 0.5 Å off the site, and one N atom has moved 0.9 Å towards the defect's site. At a charge of +4, it has 2 N at 1.38 Å and 2 Hf at 2.38 to 2.51 Å, where O had 4 Hf at 2.11 to 2.31 Å (of which 2 Hf are now 2.36 to 3.79 Å away), and lies 1.5 Å off the site, and one Hf atom has moved 0.7 Å away from the defect's site.", "These energies put the crystal 7 meV per atom above its competing phases of other formulas, which is within the functional's error, so it is taken as level with them, which narrows the chemical potentials' range or fixes them.", "N₂ and O₂ are taken as no richer than at 1000 K and 1 bar, and all else is at 0 K. With the Fermi level less than 0.67 eV above the valence-band top, or less than 0.94 eV below the conduction-band bottom, its energy is below zero, so it would form until it had pushed the Fermi level back.", "With two or more holes, this defect may have a lower structure than the search found, since the atoms around it can then bond or move in more ways than were tried. So the values that this is likeliest to change aren't given, and the others are for the structures that were found.", "The remaining notes are on the crystal's structure and ground state.", "The crystal lies 25 meV per atom above another structure of this formula, one from our own calculations in space group Cmc2_1."]}, "run_times": {"this_property": ["Our DFT code, r²SCAN single point, 10 runs: from 7 s (16 atoms, 48 k-points) to 2.7 min (80 atoms, 1 k-point, charged cell) on 4 vCPUs (Intel Xeon), summing to 13 min.", "Our DFT code, HSE06 single point with band energies (16 atoms, 24 k-points, bands at 3 k-points): 56 s on 16 vCPUs (Intel Xeon).", "Our DFT code, r²SCAN single point with band energies (16 atoms, 96 k-points, bands at 4 k-points): 12 s on 4 vCPUs (Intel Xeon 6975P-C).", "Our DFT code, r²SCAN DFPT Γ-point phonons, permittivity and Born charges with their ground state (16 atoms, 48 k-points, further k-points of its own for the field's response): 60 s on 16 vCPUs (AMD EPYC).", "pydefect, finite-size charge corrections, 36 runs: 1 to 5 s each on 4 vCPUs, summing to 90 s.", "Our DFT code, r²SCAN single point with band energies (16 atoms, 96 k-points, bands at 15 k-points): 15 s on 4 vCPUs (Intel Xeon).", "Its runs, timed or not, include those on the perfect crystal, and any on an element, but not those behind its hull of competing phases."]}}